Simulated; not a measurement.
{"formula": "CuPtAsS2", "space_group": "Cmc2_1", "property": "Seebeck coefficient against doping and temperature", "of": {"carriers": "holes"}, "method": {"name": "Boltzmann equation at a constant relaxation time, on HSE06's bands with spin–orbit coupling, as our own script fitted them to its levels and r²SCAN's", "program": "The DFT code and BoltzTraP2 26.3.1", "known_error": "In our tests on five undoped semimetals at 300 K, it had the wrong sign in two, and missed the measured coefficients by 8 to 79 μV/K, while it gave another, Fe₂VAl, a false gap of about 1 eV. In later tests with the DFT code on ScAs and WSi₂, whose bands overlap by over 1 eV, it had the right signs, and missed their small coefficients by up to 7 μV/K. Our only test on a doped crystal whose bands overlap by over 0.1 eV in r²SCAN was Cu₃SbSe₄, which is really a semiconductor, and there it missed measured coefficients by up to 370 μV/K."}, "notes": ["BoltzTraP2 interpolated the bands from 317 k-points that symmetry leaves distinct, and misses further points near the edges by about 2 meV.", "Each mass is that of one parabolic band with as many holes and the same conductivity or Seebeck coefficient. Those are of the holes alone, and count the undoped crystal's own among them.", "The values without an axis are for grains of all orientations side by side.", "While one sign of carrier conducts, the coefficient depends on how the relaxation time changes with energy, and not on its length. The second set of values has scattering in proportion to the density of states, which in doped crystals missed measurements by more, nearly always falling short, and sometimes had the wrong sign.", "Doping only moves the Fermi level in the static crystal's bands, which is crude at 10²¹ per cm³. Phonon drag and polarons are left out, and whether the crystal can be so doped or so heated isn't calculated.", "The remaining notes are on the crystal's structure and ground state.", "r²SCAN puts Cu's and Ag's filled d levels too high, so such a compound's gap is typically 0.6 to 1.1 eV too narrow, and can close."], "caution": "Some of these results are doubtful; see the notes after them.", "values": {"net_doping_per_cm3": [1e+18, 1e+19, 1e+20, 1e+21], "seebeck_coefficient_microvolt_per_K": {"300 K": [413, 221, 71, 30], "600 K": [261, 302, 130, 68], "900 K": [-1, 200, 187, 105]}, "seebeck_coefficient_with_scattering_by_density_of_states_microvolt_per_K": {"300 K": [364, 177, 38, -33], "600 K": [285, 249, 74, -43], "900 K": [125, 211, 110, -28]}, "seebeck_coefficient_by_axis_microvolt_per_K": {"a": {"300 K": [413, 221, 70, 16], "600 K": [332, 300, 124, 47], "900 K": [72, 231, 173, 82]}, "b": {"300 K": [414, 222, 70, 44], "600 K": [175, 304, 140, 85], "900 K": [-88, 155, 206, 119]}, "c": {"300 K": [414, 222, 74, 38], "600 K": [169, 306, 140, 85], "900 K": [-62, 169, 204, 128]}}, "conductivity_over_relaxation_time_1e18_per_ohm_m_s": {"300 K": [0.059, 0.59, 5.4, 23], "600 K": [0.085, 0.54, 4.9, 23], "900 K": [0.51, 0.68, 4.1, 22]}, "conductivity_over_relaxation_time_by_axis_1e18_per_ohm_m_s": {"a": {"300 K": [0.11, 1.1, 9.8, 31], "600 K": [0.14, 0.98, 8.7, 31], "900 K": [0.77, 1.1, 7.0, 31]}, "b": {"300 K": [0.033, 0.33, 3.0, 21], "600 K": [0.054, 0.31, 2.8, 19], "900 K": [0.37, 0.44, 2.5, 18]}, "c": {"300 K": [0.036, 0.36, 3.4, 19], "600 K": [0.06, 0.34, 3.1, 19], "900 K": [0.39, 0.47, 2.8, 18]}}, "undoped_seebeck_coefficient_microvolt_per_K": {"300 K": -130, "600 K": -58, "900 K": -34}, "undoped_seebeck_coefficient_with_scattering_by_density_of_states_microvolt_per_K": {"300 K": -92, "600 K": 60, "900 K": 106}, "undoped_seebeck_coefficient_by_axis_microvolt_per_K": {"a": {"300 K": 138, "600 K": 78, "900 K": 42}, "b": {"300 K": -308, "600 K": -182, "900 K": -121}, "c": {"300 K": -391, "600 K": -182, "900 K": -95}}, "undoped_conductivity_over_relaxation_time_1e18_per_ohm_m_s": {"300 K": 0.00038, "600 K": 0.067, "900 K": 0.51}, "undoped_conductivity_over_relaxation_time_by_axis_1e18_per_ohm_m_s": {"a": {"300 K": 0.00052, "600 K": 0.096, "900 K": 0.75}, "b": {"300 K": 0.00027, "600 K": 0.049, "900 K": 0.37}, "c": {"300 K": 0.00034, "600 K": 0.056, "900 K": 0.39}}, "undoped_carriers_of_each_sign_per_cm3": {"300 K": 2700000000000000.0, "600 K": 5.9e+17, "900 K": 5.7e+18}, "fermi_level_below_the_valence_band_top_eV": {"300 K": [-0.06, 0.01, 0.14, 0.42], "600 K": [-0.16, -0.05, 0.11, 0.4], "900 K": [-0.18, -0.12, 0.07, 0.36]}, "conductivity_mass_in_electron_masses": {"300 K": [0.48, 0.48, 0.52, 1.2], "600 K": [0.52, 0.52, 0.58, 1.2], "900 K": [0.62, 0.62, 0.69, 1.3]}, "seebeck_mass_in_electron_masses": {"300 K": [0.54, 0.53, 0.52, 1.0], "600 K": [0.53, 0.53, 0.54, 1.2], "900 K": [0.59, 0.59, 0.63, 1.3]}, "highest_power_factor_over_relaxation_time_1e10_W_per_m_K2_s": {"300 K": 3.4, "600 K": 11, "900 K": 24}, "doping_at_that_power_factor_per_cm3": {"300 K": 3e+19, "600 K": 1e+21, "900 K": 1e+21}, "seebeck_coefficient_at_that_power_factor_microvolt_per_K": {"300 K": 138, "600 K": 68, "900 K": 105}, "with_a_coefficient_of_at_least_100_microvolt_per_K": {"highest_power_factor_over_relaxation_time_1e10_W_per_m_K2_s": {"600 K": 8.4}, "doping_at_that_power_factor_per_cm3": {"600 K": 8e+19}, "seebeck_coefficient_at_that_power_factor_microvolt_per_K": {"600 K": 148}}, "gap_of_these_bands_eV": 0.43}, "structure": {"cell": {"a": 3.767, "b": 15.825, "c": 5.871}, "sites": [["Cu", "4a", 0, 0.0515, 0], ["Pt", "4a", 0, 0.3236, -0.013], ["As", "4a", 0, 0.2672, 0.5964], ["S", "4a", 0, 0.0822, 0.3752], ["S", "4a", 0, 0.383, 0.3662]], "relaxed_in": "r²SCAN", "starting_structure": "a measured one from the Crystallography Open Database"}, "ground_state": {"method": "r²SCAN", "program": "dft", "energy_above_hull_meV_per_atom": 0, "magnetic_order": "none"}, "notes_on_the_results": {"notes": ["The bands are r²SCAN's, corrected by a fit to HSE06's own levels at 42 k-points. Near the edges the fit misses a point that is left out of it by about 6 meV, on average.", "The bands have a gap of 0.43 eV, against an overlap of 0.12 eV in r²SCAN with spin–orbit coupling. HSE06 was made self-consistent on a thin k-mesh, which can widen a narrow gap by about 0.05 eV.", "Within 0.3 eV of their top, the valence bands have maxima at the zone-boundary point k = (0, 1, 0) (one valley). Here k is in the reciprocal axes of the conventional cell. Valleys with a barrier of under 15 meV between them count as one.", "If the real crystal has a gap, even HSE06 may leave it too narrow or closed, since the structure was relaxed without one, which can move the bonds that set it.", "The undoped crystal's own electrons and holes change the coefficient by 10 μV/K or more up to 10¹⁸ per cm³ at 600 K and up to 10¹⁹ at 900 K, and the second set's often at heavier doping and lower temperature too. Those values, of which some even have their sign reversed, hang on the gap, and on giving electrons and holes the same relaxation time.", "The undoped values hang on the gap, and the coefficient above all on the assumption that electrons and holes have the same relaxation time. At 600 and 900 K the two sets disagree even in its sign, so the bands alone don't settle it. At 300 K they hold only for a perfect crystal, since a real one's defects can outnumber so few carriers.", "The highest power factor is sought among the dopings of 10¹⁷ to 10²¹ per cm³ that give the coefficient the carriers' own sign, and leave the Fermi level within 0.5 eV of the gap. At 600 and 900 K it is still rising at one of those limits. At 600 K its coefficient is under 100 μV/K in size, so the carriers' own conduction of heat would leave a poor thermoelectric."]}, "run_times": {"this_property": ["r²SCAN+SOC single point with band energies, 10 runs (10 atoms, 360 k-points): from 44 s (bands at 4 k-points) to 83 s (bands at 81 k-points) on 16 vCPUs (AMD EPYC), summing to 9.7 min.", "Gaussian-process model of a hybrid's correction to the bands, 3 runs: 2 s each on 4 vCPUs (Intel Xeon), summing to 6 s.", "HSE06+SOC single point with band energies, 3 runs (10 atoms, 36 k-points, light settings): from 2.8 min to 3.2 min (both of those: bands at 9 k-points) on 16 vCPUs (AMD EPYC), summing to 9.0 min.", "BoltzTraP2, band interpolation and Boltzmann transport (10 atoms, 12 bands, 317 irreducible k-points): 5 s on 4 vCPUs (Intel Xeon).", "BoltzTraP2, band interpolation and search for valleys (10 atoms, 12 bands, 317 irreducible k-points): 3 s on 4 vCPUs (Intel Xeon).", "Together these used 5.0 vCPU-hours."]}}